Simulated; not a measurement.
{"formula": "NaGaGe2O6", "space_group": "C2/c", "property": "phonon spectrum", "method": {"name": "harmonic phonons by finite displacements in r²SCAN", "program": "The DFT code for the forces and phonopy 4.13 for the interpolation, with our own scripts for the force constants and sums", "known_error": "In our tests of r²SCAN on insulators without moments, the highest optical frequency at Γ, without any longitudinal shift, was typically 1.3% from the measured one (91 crystals) and the entropy at 298 K 1.2% (62), with nine in ten within about 6 and 4%, but one soft polar mode was 30% too low."}, "notes": ["The force constants are from frozen waves at 6 distinct wavevectors, on a superlattice that is at least 10 Å across.", "The LO–TO splitting is from Born charges and ε∞ found by perturbation theory with r²SCAN.", "The optical frequencies at Γ are without the shift of the longitudinal modes.", "The sums over the modes are given whether or not the crystal survives to each temperature, and leave out anharmonicity and thermal expansion.", "An instability between the calculated wavevectors could be missed, as could a weak one to a uniform strain.", "The Debye temperature is that of a Debye spectrum with the same mean frequency, and can lie far from the usual one, which rests on the sound waves.", "The dispersion's lines are in the reciprocal axes of the conventional cell, and run from Γ up to the wave that doubles the primitive cell. A point with * is interpolated, which is least sure for the lowest branches, and can make a real mode imaginary. At ζ = 0 the longitudinal modes have their shift for that direction.", "Wavevectors q are in the reciprocal axes of the conventional cell.", "The remaining notes are on the crystal's structure and ground state.", "The gap in r²SCAN is typically 20 to 30% too narrow, by our tests."], "values": {"has_imaginary_modes": false, "highest_frequency_cm-1": 951, "optical_frequencies_at_gamma_cm-1": [92, 106, 111, 112, 138, 140, 157, 158, 159, 172, 184, 196, 199, 204, 209, 211, 222, 230, 246, 250, 252, 261, 275, 275, 275, 279, 302, 306, 335, 345, 351, 360, 373, 378, 394, 400, 439, 442, 446, 483, 488, 507, 511, 535, 557, 705, 713, 759, 791, 812, 817, 820, 839, 849, 867, 925, 929], "highest_longitudinal_frequency_at_gamma_cm-1": 951, "frequencies_at_zone_boundary_cm-1": {"q = (1, 0, 0)": [56, 78, 85, 85, 106, 127, 131, 137, 142, 163, 163, 173, 183, 189, 201, 202, 207, 215, 224, 230, 231, 234, 235, 238, 243, 246, 284, 290, 304, 323, 323, 330, 334, 339, 349, 351, 386, 388, 399, 438, 454, 464, 468, 504, 515, 517, 531, 571, 713, 737, 760, 809, 810, 813, 831, 835, 837, 918, 925, 936], "q = (1/2, 1/2, 0)": [67, 71, 72, 97, 111, 117, 123, 125, 139, 148, 152, 172, 175, 177, 186, 201, 206, 218, 225, 226, 230, 237, 238, 260, 260, 267, 268, 286, 298, 301, 322, 328, 343, 346, 347, 367, 385, 398, 424, 437, 444, 453, 478, 506, 510, 521, 532, 565, 712, 745, 763, 796, 809, 811, 816, 841, 867, 901, 930, 937], "q = (1/2, 1/2, 1/2)": [76, 99, 107, 113, 116, 125, 127, 149, 159, 161, 174, 180, 187, 188, 194, 199, 206, 211, 214, 214, 230, 236, 243, 244, 258, 261, 276, 280, 292, 310, 311, 320, 340, 351, 353, 372, 384, 399, 412, 430, 464, 468, 478, 504, 506, 519, 547, 550, 708, 710, 780, 780, 811, 817, 845, 853, 901, 902, 913, 915], "q = (0, 0, 1/2)": [89, 89, 110, 110, 121, 121, 135, 135, 156, 156, 171, 171, 184, 184, 186, 186, 204, 204, 225, 225, 241, 241, 249, 249, 252, 252, 274, 274, 289, 289, 328, 328, 350, 350, 368, 368, 384, 384, 436, 436, 469, 469, 489, 489, 514, 514, 544, 544, 709, 709, 780, 780, 819, 819, 841, 841, 900, 900, 918, 918], "q = (1, 0, 1/2)": [95, 95, 123, 123, 133, 133, 141, 141, 160, 160, 174, 174, 179, 179, 196, 196, 207, 207, 217, 217, 229, 229, 255, 255, 258, 258, 276, 276, 290, 290, 328, 328, 356, 356, 364, 364, 372, 372, 434, 434, 446, 446, 488, 488, 504, 504, 556, 556, 712, 712, 779, 779, 810, 810, 857, 857, 904, 904, 910, 910]}, "dispersion_cm-1": {"(ζ, 0, 0)": {"ζ = 0": [0, 0, 0, 92, 106, 111, 114, 138, 141, 157, 158, 159, 172, 184, 197, 199, 204, 209, 211, 230, 246, 250, 250, 252, 261, 275, 275, 279, 291, 302, 306, 345, 348, 351, 360, 373, 390, 394, 400, 439, 442, 449, 483, 488, 511, 531, 535, 557, 713, 759, 791, 795, 815, 817, 820, 839, 867, 873, 925, 929], "ζ = 1/2*": [46, 56, 79, 94, 113, 114, 121, 123, 143, 144, 160, 171, 172, 183, 193, 200, 213, 217, 219, 227, 231, 237, 246, 255, 259, 263, 280, 280, 290, 310, 312, 333, 346, 350, 360, 371, 372, 397, 399, 438, 450, 453, 474, 498, 513, 526, 533, 563, 712, 760, 762, 809, 811, 815, 823, 838, 844, 904, 925, 933], "ζ = 1": [56, 78, 85, 85, 106, 127, 131, 137, 142, 163, 163, 173, 183, 189, 201, 202, 207, 215, 224, 230, 231, 234, 235, 238, 243, 246, 284, 290, 304, 323, 323, 330, 334, 339, 349, 351, 386, 388, 399, 438, 454, 464, 468, 504, 515, 517, 531, 571, 713, 737, 760, 809, 810, 813, 831, 835, 837, 918, 925, 936]}, "(0, ζ, 0)": {"ζ = 0": [0, 0, 0, 92, 106, 111, 112, 138, 140, 157, 158, 166, 172, 184, 196, 203, 204, 209, 219, 222, 230, 246, 250, 252, 261, 275, 275, 279, 279, 302, 306, 335, 351, 357, 373, 378, 383, 400, 437, 439, 442, 446, 483, 505, 507, 535, 537, 557, 705, 714, 759, 791, 812, 817, 820, 849, 867, 899, 929, 951], "ζ = 1/2*": [47, 72, 87, 101, 107, 115, 118, 123, 143, 150, 154, 168, 181, 184, 187, 196, 212, 217, 221, 224, 233, 236, 240, 249, 253, 257, 290, 293, 295, 303, 313, 328, 343, 348, 353, 359, 393, 395, 419, 439, 442, 463, 478, 507, 514, 520, 533, 568, 714, 715, 765, 803, 809, 813, 815, 844, 857, 907, 928, 947], "ζ = 1": [56, 78, 85, 85, 106, 127, 131, 137, 142, 163, 163, 173, 183, 189, 201, 202, 207, 215, 224, 230, 231, 234, 235, 238, 243, 246, 284, 290, 304, 323, 323, 330, 334, 339, 349, 351, 386, 388, 399, 438, 454, 464, 468, 504, 515, 517, 531, 571, 713, 737, 760, 809, 810, 813, 831, 835, 837, 918, 925, 936]}, "(0, 0, ζ)": {"ζ = 0": [0, 0, 0, 92, 106, 111, 112, 138, 141, 157, 158, 159, 172, 184, 199, 201, 206, 209, 211, 223, 230, 246, 250, 253, 261, 275, 275, 279, 302, 306, 314, 342, 345, 351, 360, 373, 394, 400, 436, 439, 442, 483, 484, 488, 508, 511, 535, 557, 713, 715, 759, 791, 817, 820, 839, 843, 867, 903, 925, 929], "ζ = 1/4*": [52, 52, 96, 110, 116, 128, 134, 140, 141, 150, 165, 167, 168, 176, 188, 193, 203, 207, 216, 226, 229, 246, 246, 254, 258, 260, 280, 284, 288, 300, 322, 336, 343, 356, 362, 371, 386, 395, 435, 436, 453, 478, 485, 493, 508, 514, 537, 554, 711, 712, 766, 789, 818, 820, 838, 846, 872, 909, 921, 925], "ζ = 1/2": [89, 89, 110, 110, 121, 121, 135, 135, 156, 156, 171, 171, 184, 184, 186, 186, 204, 204, 225, 225, 241, 241, 249, 249, 252, 252, 274, 274, 289, 289, 328, 328, 350, 350, 368, 368, 384, 384, 436, 436, 469, 469, 489, 489, 514, 514, 544, 544, 709, 709, 780, 780, 819, 819, 841, 841, 900, 900, 918, 918]}}, "density_of_states": {"bin_width_cm-1": 50, "percent_of_modes": [0, 4, 10, 12, 13, 9, 7, 7, 4, 5, 6, 2, 0, 0, 3, 3, 6, 3, 5]}, "mean_frequency_cm-1": 390, "mean_frequency_by_element_cm-1": {"Na": 187, "Ga": 223, "Ge": 305, "O": 480}, "debye_temperature_of_the_mean_frequency_K": 748, "widest_gap_cm-1": 133, "branch_groups": [{"branches": 48, "range_cm-1": [0, 571], "kinetic_energy_percent": {"O": 53, "Ge": 22, "Na": 12, "Ga": 12}}, {"branches": 12, "range_cm-1": [704, 951], "kinetic_energy_percent": {"O": 89, "Ge": 10}}], "zero_point_energy_meV_per_atom": 72.5, "vibrational_free_energy_meV_per_atom": {"50 K": 72, "100 K": 71, "200 K": 62, "298 K": 47, "600 K": -36, "1000 K": -201}, "vibrational_entropy_J_per_K_mol_atoms": {"50 K": 1.0, "100 K": 4.3, "200 K": 12.1, "298 K": 18.7, "600 K": 33.2, "1000 K": 45.2}, "isochoric_heat_capacity_J_per_K_mol_atoms": {"50 K": 2.5, "100 K": 7.7, "200 K": 14.7, "298 K": 18.4, "600 K": 22.7, "1000 K": 24.1}, "isochoric_specific_heat_at_298_K_J_per_g_K": 0.55, "mean_on_site_force_constant_N_per_m": {"Na": 52, "Ga": 253, "Ge": 598, "O": 278}, "rms_displacement_along_one_axis_at_298_K_Å": {"Na": 0.114, "Ga": 0.069, "Ge": 0.067, "O": 0.089}, "rms_displacement_along_one_axis_at_0_K_Å": {"Na": 0.066, "Ga": 0.037, "Ge": 0.035, "O": 0.057}, "rms_displacement_by_axis_at_298_K_Å": {"Na": {"a": 0.132, "b": 0.099, "c": 0.118}, "Ga": {"a": 0.069, "b": 0.072, "c": 0.069}, "Ge": {"a": 0.063, "b": 0.07, "c": 0.067}, "O": {"a": 0.082, "b": 0.094, "c": 0.089}}}, "structure": {"cell": {"a": 9.92, "b": 8.81, "c": 5.465, "beta": 107.34}, "sites": [["Na", "4e", 0, 0.1959, 0.25], ["Ga", "4e", 0, 0.593, 0.25], ["Ge", "8f", 0.2116, 0.0962, 0.7734], ["O", "8f", 0.1034, 0.4188, 0.1269], ["O", "8f", 0.1374, 0.0132, 0.9946], ["O", "8f", 0.142, 0.2749, 0.692]], "relaxed_in": "r²SCAN", "starting_structure": "a measured one from the Crystallography Open Database"}, "ground_state": {"method": "r²SCAN", "program": "dft", "energy_above_hull_meV_per_atom": 0, "magnetic_order": "none"}, "notes_on_the_results": {"notes": ["The zone's boundary is listed only where a wave doubles the cell. The softest mode there has 56% of its kinetic energy on O, 23% on Ge and 14% on Ga. O moves furthest."]}, "run_times": {"this_property": ["r²SCAN single point, 33 runs (20 atoms, 64 k-points): 19 to 48 s each on 4 vCPUs, summing to 15 min.", "r²SCAN single point, 108 runs (40 atoms, 32 k-points): 11 to 24 s each on 16 vCPUs (AMD EPYC), summing to 31 min.", "r²SCAN DFPT permittivity and Born charges with their ground state (20 atoms, 45 k-points, further k-points of its own for the field's response): 20 s on 16 vCPUs (Intel Xeon).", "phonopy, phonon spectrum and thermal properties from given force constants (20 atoms): 6 s on 4 vCPUs (AMD EPYC).", "phonopy, phonon density of states from given force constants (20 atoms): 3 s on 4 vCPUs (AMD EPYC).", "phonopy, phonon dispersion from given force constants (20 atoms): 2 s on 4 vCPUs (AMD EPYC).", "Together these used 9.4 vCPU-hours."]}}